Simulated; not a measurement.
{"formula": "Na2Pb3ThSe6", "space_group": "C2/m", "property": "Bader charges", "method": {"name": "r²SCAN+rVV10, with Bader's analysis of the density", "program": "our DFT code", "known_error": "In our tests on over 100 crystals, our DFT code's and VASP's mean charges of an element differed by 0.01 e in the median, and by about 0.3 e at most, in perchlorates, where our DFT code's match a calculation with all the electrons."}, "notes": ["A Bader charge is not an oxidation state: in a salt it's usually smaller, and in an alloy it also counts how the atoms share the space.", "Our own script averages the atoms' charges, and gives any maximum of the density on a bond between two like atoms of a non-metal or metalloid to those atoms.", "The values leave out spin–orbit coupling.", "The remaining notes are on the crystal's structure and ground state.", "The gap in r²SCAN+rVV10 is typically 20 to 30% too narrow, by our tests.", "With spin–orbit coupling a gap in r²SCAN+rVV10 is usually too narrow, so it needn't be nearer the real one than the gap without."], "values": {"mean_charges_e": {"Na": 0.86, "Pb": 0.97, "Th": 2.21, "Se": -1.14}, "mean_basin_volumes_Å3": {"Na": 9.7, "Pb": 25.6, "Th": 22.3, "Se": 36.1}}, "structure": {"cell": {"a": 7.393, "b": 12.782, "c": 7.5, "beta": 108.84}, "sites": [["Na", "4g", 0, 0.1673, 0], ["Pb", "2c", 0, 0, 0.5], ["Pb", "4h", 0, 0.3339, 0.5], ["Th", "2b", 0, 0.5, 0], ["Se", "4i", 0.261, 0, 0.2454], ["Se", "8j", 0.24, 0.3402, 0.2363]], "relaxed_in": "r²SCAN+rVV10", "starting_structure": "a calculated one from the Alexandria database"}, "ground_state": {"method": "r²SCAN+rVV10", "program": "our DFT code", "energy_above_hull_meV_per_atom": 11, "magnetic_order": "none"}, "run_times": {"this_property": ["Our DFT code, r²SCAN+rVV10 single point with Bader charges (12 atoms, 5×5×5 k-mesh): 21 s on 16 vCPUs (Intel Xeon)."]}}